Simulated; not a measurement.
{"formula": "ZnGa2Se4", "space_group": "I-4", "property": "an insulator's quasiparticle gap, as photoemission measures it", "method": {"name": "G₀W₀, starting from the crystal as relaxed in r²SCAN", "program": "dft", "settings": {"start": "HSE06"}, "as_run": ["G₀W₀ from HSE06, by the DFT code, on the structure that r²SCAN relaxed in the DFT code, with the screening's full dependence on frequency and without spin–orbit coupling or phonons."], "by_quantity": ["band gap, least direct gap: G₀W₀ from HSE06"], "in_general": "One step of many-body perturbation theory corrects a starting functional's band edges for screened exchange and correlation. Excitons, phonons and spin–orbit coupling, which usually lower absorption edges, are left out. Started from r²SCAN it averaged 0.1 eV above 24 simple solids' measured gaps, and started from HSE06 0.3, scattering by 0.2. From r²SCAN, shallow filled d levels left gaps too narrow, by 1.4 eV in CuCl and 0.5 in ZnO, probably partly because our basis is incomplete. The DFT code calculates the quasiparticle levels. Our own scripts extrapolate them in plane waves and k-points, interpolate the corrections onto the crystal's denser bands, and for heavy atoms may estimate spin–orbit coupling from its effect in r²SCAN."}, "notes": ["G₀W₀ from HSE06, by the DFT code, on the structure that r²SCAN relaxed in the DFT code, with the screening's full dependence on frequency and without spin–orbit coupling or phonons."], "values": {"band_gap_by_G₀W₀_from_HSE06_in_eV": 3.1, "least_direct_gap_by_G₀W₀_from_HSE06_in_eV": 3.1, "excess_of_the_least_direct_gap_over_the_band_gap_by_G₀W₀_from_HSE06_in_eV": 0}, "structure": {"cell": {"a": 5.569, "c": 10.929}, "sites": [["Zn", "2a", 0, 0, 0], ["Ga", "2b", 0, 0, 0.5], ["Ga", "2c", 0, 0.5, 0.25], ["Se", "8g", 0.2362, 0.257, 0.6322]], "relaxed_in": "r²SCAN", "starting_structure": "a calculated one from the Materials Project"}, "notes_on_the_results": {"notes": ["Band gap by G₀W₀: 3.10 eV, direct, at Γ.", "In HSE06, G₀W₀'s two edge states lie 2.52 eV apart. With bare exact exchange in place of HSE06's exchange and correlation they would lie 8.3 eV apart, so screening takes back 5.2 eV. The quasiparticles' weights Z are 0.79 at the top and 0.81 at the bottom.", "Convergence: 32 k-points, with the screening and the empty bands cut off at 100 eV, give an unconverged 3.06 eV. Extrapolating the mesh, from 16 and 32 points, changes that by +0.04 eV. Extrapolating the basis, by runs with harder PAW files and cutoffs of up to 260 eV on a coarser mesh, from r²SCAN, and by a remainder that is fitted to higher cutoffs in small cells, changes it by 0.00 eV. The numerical error is about ±0.06 eV, mostly from the basis.", "Spin–orbit coupling narrows r²SCAN's gap by 0.13 eV."], "on_the_method": {"caveats": ["The numerical error is about ±0.06 eV, mostly from the basis."], "uncertainty_of_the_calculation": {"band gap": "0.06 eV"}}}, "run_times": {"this_calculation": ["G₀W₀@HSE06 quasiparticle energies with their ground state (7 atoms, 16 k-points, 436 bands, 100 eV screening cutoff): 51 s on 4 vCPUs (Intel Xeon).", "G₀W₀@HSE06 quasiparticle energies with their ground state (7 atoms, 32 k-points, 436 bands, 100 eV screening cutoff): 19 s on 16 vCPUs (AMD EPYC).", "G₀W₀@r²SCAN quasiparticle energies with their ground state, 3 runs (7 atoms, 4 k-points): from 5 s (436 bands, 100 eV screening cutoff) to 16 s (879 bands, 165 eV screening cutoff) on 4 vCPUs (AMD EPYC), summing to 31 s.", "G₀W₀@r²SCAN quasiparticle energies with their ground state (7 atoms, 4 k-points, 1,676 bands, 260 eV screening cutoff): 13 s on 16 vCPUs (AMD EPYC).", "r²SCAN single point with band energies (7 atoms, 4×4×4 k-mesh, bands at 4 k-points): 4 s on 4 vCPUs (AMD EPYC).", "r²SCAN+SOC single point with band energies (7 atoms, 4×4×4 k-mesh, with a search for the band edges over many further k-points): 7 s on 16 vCPUs (AMD EPYC).", "Together these used 16 vCPU-minutes."]}}